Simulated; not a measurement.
{"formula": "Bi4V2O11", "space_group": "Cm", "property": "effective masses", "method": {"name": "r²SCAN without spin–orbit coupling or phonons, as the bare bands' conductivity masses, averaged over each edge's carriers at 300 K", "program": "The DFT code and BoltzTraP2 26.3.1", "known_error": "Without spin–orbit coupling, masses in compounds of Tl, Pb, Bi, Po or At can be far off, and in our tests on two lead chalcogenides were about four times the measured ones or more."}, "notes": ["A carrier's mass is the harmonic mean over directions.", "The distance to the next band is the least at one k-point, among the states within 0.1 eV of the edge.", "Spin–orbit coupling on its heavy atoms can change the masses markedly.", "Coordinates of k are in the reciprocal axes of the conventional cell.", "The remaining notes are on the crystal's structure and ground state.", "With spin–orbit coupling a gap in r²SCAN is usually too narrow, so it needn't be nearer the real one than the gap without."], "caution": "The crystal's structure or ground state is in some doubt; see the notes after the results.", "values": {"electron_mass_mₑ": 2.9, "electron_masses_by_direction_mₑ": {"at 33° from the normal to the ab plane": 1.9, "at 33° from a": 3.1, "along b": 4.9}, "electron_density_of_states_mass_mₑ": 3.3, "effective_density_of_conduction_states_at_300_K_per_cm3": 1.5e+20, "conduction_bottom_at": "near k = (0, 0.67, 0)", "distance_to_the_next_conduction_band_eV": 0.01, "hole_mass_mₑ": 2.8, "hole_masses_by_direction_mₑ": {"along b": 1.4, "at 16° from the normal to the ab plane": 4.3, "at 16° from a": 9.4}, "hole_density_of_states_mass_mₑ": 3.6, "effective_density_of_valence_states_at_300_K_per_cm3": 1.7e+20, "valence_top_at": "Γ", "distance_to_the_next_valence_band_eV": 0.34}, "structure": {"cell": {"a": 5.68, "b": 15.153, "c": 5.63, "beta": 92.21}, "sites": [["Bi", "4b", 0, 0.1612, 0], ["Bi", "4b", 0.0706, 0.3238, 0.4774], ["V", "2a", 0.0725, 0, 0.5125], ["V", "2a", 0.502, 0, 0.9422], ["O", "2a", 0.2795, 0, 0.119], ["O", "2a", 0.3731, 0, 0.6435], ["O", "2a", 0.9185, 0, 0.7546], ["O", "4b", 0.132, 0.3988, -0.0022], ["O", "4b", 0.3007, 0.2471, 0.2246], ["O", "4b", 0.3202, 0.2501, 0.7071], ["O", "4b", 0.4914, 0.4023, 0.3817]], "relaxed_in": "r²SCAN", "starting_structure": "a calculated one from the Alexandria database"}, "ground_state": {"method": "r²SCAN", "program": "dft", "energy_above_hull_meV_per_atom": 17, "magnetic_order": "none"}, "notes_on_the_results": {"notes": ["The remaining notes are on the crystal's structure and ground state.", "The crystal's relaxation moved far from the starting structure.", "Such an estimate is often off by about 10 meV per atom. The estimate rests on a structure that a learned potential relaxed, and DFT didn't.", "Another structure of this formula, one from the Materials Project in space group P2_1/c, lies 11 meV per atom below the crystal.", "Without spin–orbit coupling, a wide gap in r²SCAN of an oxide of Bi is typically within about 10% of the measured edge of absorption."]}, "run_times": {"this_property": ["r²SCAN single point with band energies, 5 runs (17 atoms, 36 k-points): from 10 s (bands at 74 k-points) to 35 s (bands at 320 k-points) on 16 vCPUs (AMD EPYC), summing to 2.1 min.", "r²SCAN single point with band energies (17 atoms, 36 k-points, bands at 1 k-point): 12 s on 4 vCPUs (AMD EPYC).", "BoltzTraP2, band interpolation and Boltzmann transport (17 atoms, 5 bands, 537 irreducible k-points): 6 s on 4 vCPUs (AMD EPYC).", "Together these used 35 vCPU-minutes."]}}